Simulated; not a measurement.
{"formula": "GaVO3", "space_group": "Cmcm", "property": "band gap", "method": {"name": "HSE06, without phonons or spin–orbit coupling", "program": "dft", "known_error": "In our tests on seven magnetic oxides of Ti or V, HSE06's gap was 0.9 to 2.2 eV wider than the measured one."}, "notes": ["Whether the gap is direct is judged in the zone of the magnetic cell, which is twice as large as the crystal's primitive cell and folds its bands.", "Excitations within a partly filled d shell can absorb light far below this gap.", "The remaining notes are on the crystal's structure and ground state.", "r²SCAN+U can choose the wrong magnetic order, or give one to a crystal that really has none."], "caution": "The crystal's structure or ground state is in some doubt; see the notes after the results.", "structure": {"cell": {"a": 3.088, "b": 12.163, "c": 5.375}, "sites": [["Ga", "4c", 0, 0.0618, 0.25], ["V", "4c", 0, 0.3102, 0.25], ["O", "4c", 0, 0.4791, 0.25], ["O", "8f", 0, 0.169, 0.0056]], "relaxed_in": "r²SCAN+U (U = 1 eV on V)", "starting_structure": "a calculated one from the Alexandria database"}, "values": {"band_gap_eV": 3.5, "gap_type": "indirect", "least_direct_gap_eV": 3.7, "sizes_of_the_largest_moments_within_atomic_spheres_μB": {"V": 1.58}}, "ground_state": {"method": "r²SCAN+U", "program": "dft", "energy_above_hull_meV_per_atom": 74, "band_gap_eV": 2.09, "magnetic_order": "antiferromagnetic"}, "notes_on_the_results": {"notes": ["The remaining notes are on the crystal's structure and ground state.", "The crystal lies 74 meV per atom above another structure of this formula, one from our own calculations in space group C2/c."]}, "run_times": {"this_property": ["HSE06 single point with band energies (20 atoms, 48 k-points, bands at 7 k-points, spin-polarised): 76 s on 16 vCPUs (AMD EPYC)."]}}